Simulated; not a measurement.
{"formula": "Zr3Zn5", "space_group": "Cmcm", "property": "optical response and colour of a metal", "method": {"name": "r²SCAN", "program": "dft", "known_error": "In our tests on 21 metals, its reflectance near 633 nm missed the measured one by 4 percentage points in the median, but by 19 to 28 in copper, TiN and AuAl₂, and in an earlier test by 38 in VN."}, "notes": ["The spectrum is that of independent particles, without local fields or spin–orbit coupling. The free electrons' damping isn't calculated, but taken as 0.1 eV. The transitions between bands are smeared by 0.1 eV, and their lifetimes, which would smooth peaks and dips, are left out.", "A reflectance is a flat surface's at normal incidence, and the colour is that of its mirror reflection in daylight. They and ε are means over polarisations. The film is free-standing and has that mean ε, and the sunlight is AM1.5G. The sphere is far smaller than the wavelength, and a value for a range is a mean over photon energy.", "The lowest plasmon is taken as the first energy at which ε₁ rises through zero with an ε₂ under 2, or under 5 if that zero is sharp. The strongest peak of energy loss can lie far higher. Over 8 eV ε₁ often grazes zero, so the plasmon can be many eV wide, and another zero could have counted. Its energy hasn't been tested against measurement."], "structure": {"cell": {"a": 8.866, "b": 6.797, "c": 9.245}, "sites": [["Zr", "4c", 0, 0.145, 0.25], ["Zr", "8e", 0.2997, 0, 0], ["Zn", "4c", 0, 0.5441, 0.25], ["Zn", "8f", 0, 0.1773, 0.5485], ["Zn", "8g", 0.2095, 0.799, 0.25]], "relaxed_in": "r²SCAN", "starting_structure": "a calculated one from the Alexandria database"}, "values": {"unscreened_plasma_energy_of_free_electrons_eV": 2.96, "least_unscreened_plasma_energy_over_polarisations_eV": 2.78, "polarisation_of_plasmon_and_onset": "none, as they are those of the mean ε", "lowest_plasmon_eV": 14.86, "interband_onset_eV": null, "reflectance_percent": {"450 nm": 47, "550 nm": 47, "633 nm": 54, "650 nm": 56}, "permittivity_at_633_nm": {"ε1": -3.9, "ε2": 14}, "interband_ε2": {"0.5 eV": 55, "0.75 eV": 50, "1 eV": 43, "1.25 eV": 35, "1.5 eV": 26, "2 eV": 14, "3 eV": 11, "5 eV": 8.6}, "plasmonic_quality_−ε1/ε2_at_633_nm": 0.27, "colour_CIELAB": {"L*": 75, "a*": 4, "b*": 1, "C*": 4}, "sunlight_absorbed_by_an_opaque_piece_percent": 43, "daylight_through_a_10_nm_film_percent": 33, "width_of_hyperbolic_range_eV": 0.0, "absorption_of_a_small_sphere_in_water_um2_per_um3": {"400 to 700 nm": 19, "700 to 1350 nm": 5.2}, "mean_interband_ε2_from_800_to_2500_nm": 42}, "ground_state": {"method": "r²SCAN", "program": "dft", "energy_above_hull_meV_per_atom": 45, "magnetic_order": "none"}, "notes_on_the_results": {"notes": ["The free electrons' plasma energy is 2.96 eV (3.0 along a, 3.0 along b and 2.8 along c). The mean ε₁ first rises through zero at 0.55 eV, but with an ε₂ of 58 that is too damped to count as a plasmon. The lowest zero that is sharp, or has little loss, is the plasmon at 14.86 eV.", "Up to 8 eV, the mean ε₂ of the transitions between bands has a local peak of 12 at 6.1 eV. It is already over 1 at 0.3 eV, the lowest energy that is looked at, so no onset is given. A clear window, in which it stays under 1 just above the plasmon, is looked for only where the plasmon lies under 5 eV.", "At 633 nm, by axis, ε is −3.6 + 12i along a, −8.1 + 17i along b and 0.01 + 14i along c. Depending on the polarisation, it reflects 52% along a, 62% along b and 48% along c, a contrast of 15 points by the unrounded values.", "The absorption of a small sphere of it in water has no strong, clear peak between 0.5 and 5 eV, but rises to 42 μm² per μm³ by 5 eV. The sphere's plasmon needs ε₁ near −3.5 and a small ε₂.", "From 1.96 eV to 3.15 eV, ε₁ is negative for one polarisation and positive for another, and that is the widest of several such stretches. But to count as hyperbolic it has to be larger in size than ε₂ in both, and no such range is 0.05 eV wide. Within that stretch it comes nearest at 2.60 eV, where ε is 0.47 + 13i along a, −3.6 + 12i along b and 4.0 + 13i along c."]}, "run_times": {"this_property": ["r²SCAN single point with independent-particle optics (16 atoms, 240 k-points, 120-point k-mesh for the optics, 210 bands, k·p interpolation between the k-points): 47 s on 16 vCPUs (AMD EPYC)."]}}